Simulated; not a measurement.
{"formula": "Ti2AlC", "space_group": "P6_3/mmc", "property": "relaxed structure and ground state", "method": {"name": "r²SCAN+D4", "program": "dft", "in_general": "The crystal is relaxed with density functional theory in a plane-wave PAW code, using r²SCAN+D4, with spin. That is r²SCAN, a meta-GGA functional, with the D4 correction for dispersion forces. DFT starts from a learned potential's guess (PET-MAD or PET-OMat) where that lies near the starting structure, and from the starting structure too where the guess goes far. A few collinear magnetic orders are tried wherever a moment survives, and the relaxation keeps the starting symmetry unless such an order lowers it. All this is at 0 K, for perfectly ordered crystals, without zero-point energy, spin–orbit coupling or a Hubbard U. D4 adds an attraction between pairs of atoms, whose strength goes by their elements, their numbers of neighbours and their estimated charges, and a term for triples. For many elements the pairs' strength can change abruptly with the number of neighbours, which put steps of up to 40 meV per atom in the energies of their measured crystals as we scaled the cells. Such steps turned up with Be, Na, Mg, K, Ca, Cr, Mn, Fe, Co, Ni, Rb, Sr, Tc, Ru, Pd, In, Sn, Cs, Ba, Eu, Re, Os, Tl and Pb, though seldom with some of them. Smaller ones, of up to about 7 meV per atom, also turned up with some of the other elements, most often Mo and W."}, "structure": {"cell": {"a": 3.048, "c": 13.68}, "sites": [["Ti", "4f", "1/3", "2/3", 0.5836], ["Al", "2c", "1/3", "2/3", 0.25], ["C", "2a", 0, 0, 0]], "relaxed_in": "r²SCAN+D4", "starting_structure": "a calculated one from the Materials Project", "before_relaxation": {"space_group": "P6_3/mmc", "cell": {"a": 3.057, "c": 13.686}, "sites": [["Ti", "4f", "1/3", "2/3", 0.584], ["Al", "2c", "1/3", "2/3", 0.25], ["C", "2a", 0, 0, 0]]}}, "values": {"volume_Å3_per_atom": 13.76, "density_g_per_cm3": 4.06, "formation_energy_eV_per_atom": -0.802, "band_gap_eV": 0.0, "magnetic_order": "none"}, "notes_on_the_results": {"notes": ["Relaxed Ti₂AlC: space group P6_3/mmc, 8 atoms in the primitive cell, 13.76 Å³ per atom, 4.06 g/cm³", "Neighbours: Ti has 3 C at 2.10 Å, 3 Al at 2.88 Å and 9 Ti (3 at 2.89 and 6 at 3.05 Å). Al has 6 Ti at 2.88 Å and 6 Al at 3.05 Å [anticuboctahedron]. C has 6 Ti at 2.10 Å [CTi₆ octahedron, angles 87 to 93°].", "Formation energy: −0.802 eV per atom, from ω-Ti (space group P6/mmm; r²SCAN+D4 puts this form 18 meV per atom lower than hcp Ti), fcc Al (space group Fm-3m) and graphite (space group P6_3/mmc).", "Magnetism: no moments. No lower state came from starting with parallel spins.", "Band gap (r²SCAN+D4): none, so it is a metal. The density of states at the Fermi level, averaged over about 0.1 eV, is 0.31 per eV per atom."]}, "run_times": {"this_calculation": ["r²SCAN+D4 single point, 5 runs (8 atoms): from 3 s (432 k-points, light settings) to 18 s (432 k-points, spin-polarised, light settings) on 4 vCPUs, summing to 56 s.", "r²SCAN+D4 relaxation (8 atoms, 432 k-points, 6 steps): 24 s on 4 vCPUs (Intel Xeon).", "r²SCAN+D4 single point with band energies (8 atoms, 507 k-points, bands at 164 k-points): 14 s on 4 vCPUs (Intel Xeon).", "Together these used 6.3 vCPU-minutes."]}}